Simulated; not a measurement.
{"formula": "Sb2Se3", "space_group": "Pnma", "property": "an error bar on a formation energy", "method": {"name": "BEEF-vdW's ensemble, starting from the crystal as relaxed in r²SCAN+rVV10", "program": "VASP 6.6.1", "settings": {"compare": "elements"}, "run_in": "BEEF-vdW", "as_run": ["Energies in BEEF-vdW, by VASP. Each spread is one standard deviation over its ensemble of functionals, with the structures and densities held.", "The crystal was relaxed again in BEEF-vdW, and its volume grew by 11.6%."], "by_quantity": ["formation energy: BEEF-vdW, with its ensemble's spread"], "in_general": "The crystal, its elements and competing phases are relaxed in BEEF-vdW, which has an ensemble of variants (Wellendorff et al., 2012). All variants are GGAs with the same dispersion, so their spread misses shared errors. Of our 124 nonmagnetic compounds, 65% had a measured enthalpy within one spread. BEEF-vdW's formation enthalpies averaged 0.18 eV per atom too shallow for insulators, 0.12 for carbides, nitrides and borides, and about right for intermetallics. VASP gives the energies, their parts, forces and stresses, and ASE makes the ensemble's members from the parts. Our own scripts step the structures to their minima, take differences between phases, and work out the members' spread and shares."}, "notes": ["Energies in BEEF-vdW, by VASP. Each spread is one standard deviation over its ensemble of functionals, with the structures and densities held.", "It wasn't set against any competing phase."], "caution": "Some of these results are doubtful; see the notes after them.", "structure": {"cell": {"a": 12.01, "b": 3.989, "c": 11.599}, "sites": [["Sb", "4c", 0.0302, 0.25, 0.1708], ["Sb", "4c", 0.3551, 0.25, 0.9615], ["Se", "4c", 0.053, 0.25, 0.6287], ["Se", "4c", 0.2105, 0.25, 0.306], ["Se", "4c", 0.372, 0.25, 0.5541]], "relaxed_in": "r²SCAN+rVV10", "starting_structure": "a measured one from the Crystallography Open Database"}, "values": {"formation_energy_in_BEEF-vdW_in_eV_per_atom": "-0.262 (relaxed again to an a axis 7% longer than its ground state's)", "spread_of_the_formation_energy_over_BEEF-vdW's_ensemble_in_eV_per_atom": "0.026 (relaxed again to an a axis 7% longer than its ground state's)"}, "notes_on_the_results": {"notes": ["The crystal was relaxed again in BEEF-vdW, and its volume grew by 11.6%.", "Formation energy: −0.262 eV per atom, with a spread of 0.026, from rhombohedral Sb (space group R-3m) and trigonal Se (space group P3_121).", "In BEEF-vdW the crystal relaxed again to an a axis 7% longer than its ground state's. So a difference from a value for the ground state's structure may be partly the structure's."], "on_the_method": {"uncertainty_of_the_calculation": {"formation energy": "0.03 eV per atom"}}}, "run_times": {"this_calculation": ["VASP, BEEF-vdW single point (20 atoms, 12 k-points, light settings): 89 s on 32 vCPUs (AMD EPYC).", "The learned potential PET-OMat, finite-difference Hessian to precondition DFT's relaxation, 2 runs (20 atoms): 9 to 10 s each on 4 vCPUs (AMD EPYC).", "VASP, BEEF-vdW relaxation, 2 runs (20 atoms): 6.2 min (40 k-points, 3 steps) and 11 min (12 k-points, 7 steps) on 32 vCPUs (AMD EPYC).", "VASP, BEEF-vdW single point with its error ensemble (20 atoms, 40 k-points): 2.4 min on 32 vCPUs (AMD EPYC).", "VASP, BEEF-vdW single point with its error ensemble, 2 runs: 14 s (3 atoms, 288 k-points) and 79 s (2 atoms, 12×12×12 k-mesh) on 16 vCPUs (AMD EPYC).", "Together these used 11 vCPU-hours."]}}